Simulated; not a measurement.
{"property": "adsorption energy", "adsorbate": "ClF3", "adsorbate_name": "chlorine trifluoride", "adsorbate_formula": "ClF3", "surface": "θ-TaN(0001), with a full layer of NH in the places of the next N", "series": ["Adsorption of fluorinating gases on θ-TaN(0001), with a full layer of NH in the places of the next N, changing the gas", "Adsorption of the compounds MF3 on θ-TaN(0001), with a full layer of NH in the places of the next N, changing the central atom M", "Adsorption of ClF3 on NHx-ended nitrides, changing the nitride"], "definition": "The energy of the slab with one adsorbate, less those of the relaxed clean slab and the free adsorbate, so that a negative one means binding. It has no zero-point, thermal or spin–orbit term.", "method": "Plane-wave PAW DFT, with a dipole correction and Gaussian smearing of 0.2 eV, extrapolated to none. r²SCAN+rVV10 relaxed the slabs at a cutoff of 570 eV with a shifted 2×2 mesh, and their energies are single points with a shifted 3×3 mesh. rev-vdW-DF2 and vdW-DF2 each relaxed the lowest structure and its references again, with no search of its own (so a looser form may be lower in it) and with the slab scaled to its own lattice, at 510 eV (570 for vdW-DF2). The free adsorbate is in a box, at Γ with 0.01 eV of smearing. The DFT code's cutoffs are the middle of a smooth edge, and its single points have its search for lower electronic states. The slab's runs have no spin.", "slab": "The slab was cut from the bulk crystal, with 7 atomic layers, and Ta outermost on both sides. The lowest 3 are held at the bulk's places. Its cell has 48 Ta, 48 N and 12 H, and one adsorbate on one side, which is 1.12 per nm².", "search": "The learned potential PET-MAD with D3 and another learned potential proposed poses from 208 starts and 48 further moves. DFT took a few steps in 10 trials, and went on to relax 6. The search was for the whole molecule, and didn't look for its reactions, whose products may lie much lower. Starts were put in contact, so a barrier may lie between the gas and a structure here.", "known_errors": "This sort of face wasn't checked against measurements. On others r²SCAN+rVV10 mostly bound small adsorbates too strongly, with mean errors of 23% for atoms, radicals and CO on bare metals, 31% for other molecules there and 41% on bare conducting compounds. Against the RPA on its own structures, on Cu, Ru, Mo and TiN, r²SCAN+rVV10 bound molecules more strongly by 0.42 eV on average (44%, in 38 cases), and atoms and radicals by 0.45 eV (12%, in 17). rev-vdW-DF2 did so by 21% and 13%. In 70 random cases, two searches that were at least as thorough as this one differed by over 0.05 eV in five (by up to 1.2 eV, or about 50%), and in a sixth only one of them found a minimum with the molecule whole. So a lower structure is missed in a few per cent or more. In 25 cases, 1.3 to 2 times the area moved the energy by 0.02 eV on average (1%), and 0.19 at most. On ten metallic faces two more held layers moved CO's and O's energies by 0.06 eV on average (2%), and by 0.13 at most.", "notes": ["θ-TaN has the structure of WC, and isn't the usual hexagonal phase, ε. Barrier films are mostly cubic or amorphous. The full, ordered layer is an idealised ending."], "outcome": "No start stayed whole when DFT relaxed it, even one that began with no bond to the surface, so there is no value for the whole adsorbate. The rest is for the lowest product of those starts or of the same at other sites, which needn't be the lowest that there is.", "energy_of_that_product_eV": {"r²SCAN+rVV10": -4.19, "rev-vdW-DF2": -4.11, "vdW-DF2": -4.61}, "agreement": "The 3 functionals agree on the sign. They span 0.50 eV, or 12% of r²SCAN+rVV10's value.", "in_r²SCAN+rVV10": {"geometry": {"about": "A bond here is a distance within 0.4 Å of the sum of two covalent radii, or 0.3 Å with H.", "binding": "It is split into ClF2 (with no bond to the surface) and HF (with H from the slab, with no bond to the surface). Within the adsorbate 1 Cl–F bond opened. Within the slab 1 N–H bond opened.", "bonds_to_the_surface": {"adsorbate F (which had bonds to 1 Cl) to surface H (which had bonds to 1 N)": {"ang": [0.99], "bond_index_ICOBI": [0.56]}}, "hydrogen_bonds_ang": [{"surface N–H···F": 1.82}, {"surface N–H···F": 1.94}, {"surface N–H···F": 2.07}, {"surface N–H···F": 2.19}, {"surface N–H···Cl": 2.29}, {"surface N–H···Cl": 2.45}], "height_of_its_lowest_F_over_the_outermost_N_ang": 2.57, "its_most_changed_bonds_free_and_adsorbed_ang": {"Cl–F": [[1.713, 2.002], [1.713, 1.771]]}, "largest_move_in_the_slab_but_for_H_ang": {"N": 0.1}, "shortest_distance_to_its_periodic_images_ang": 5.51}, "rVV10's_term_within_the_whole_eV": -0.19, "bader_charges_e": {"net_on_the_adsorbate's_atoms": -1.64, "at_its_closest_bonds_before_and_after": {"adsorbate F (which had bonds to 1 Cl)": [-0.37, -0.79], "surface H (which had bonds to 1 N)": [0.35, 0.74]}}, "dipole_of_the_free_adsorbate_debye": 0.57, "work_function_clean_and_covered_eV": [2.97, 5.9], "other_relaxed_structures": [{"binding": "It is split into ClF2 (with no bond to the surface) and HF (with H from the slab, with no bond to the surface). Within the adsorbate 1 Cl–F bond opened. Within the slab 1 N–H bond opened.", "energy_from_the_same_zero_eV": -4.11}], "structure": {"about": "In Å, from the slab's nearest atom, with z along the outward normal.", "cell_ang": [[10.15, 0.0, 0.0], [-5.075, 8.79, 0.0], [0.0, 0.0, 32.0]], "adsorbate": ["Cl -2.29 -1.78 0.14", "F -1.40 0.01 0.07", "F 0.97 0.02 -0.19", "F -3.08 -3.36 0.06"], "nearest_atoms_of_the_slab": ["H 0.00 0.00 0.00", "H -1.38 0.15 -1.74", "H 1.17 -1.12 -1.75", "H -3.77 -4.12 -1.74", "H 1.21 1.55 -1.74", "H -1.38 -2.67 -1.76", "H -3.78 -1.30 -1.74", "N -1.34 0.16 -2.77", "N 1.20 -1.26 -2.76", "N -3.83 -4.17 -2.75", "N 1.24 1.64 -2.76", "H 3.72 0.18 -1.73", "N -1.33 -2.73 -2.78", "N -3.87 -1.27 -2.76", "H -1.35 -5.63 -1.73", "H -3.83 1.61 -1.73", "N 3.74 0.19 -2.75", "H -6.40 -2.70 -1.74", "Ta 0.35 0.21 -3.98", "N -1.34 3.13 -2.84"]}}, "as_the_other_functionals_relaxed_it": {"rev-vdW-DF2": {"lattice_longer_by_percent": 0.3, "bond_from_its_F_to_H_ang": 1.0}, "vdW-DF2": {"lattice_longer_by_percent": 2.7, "bond_from_its_F_to_H_ang": 0.99}}, "orbital_levels_from_the_vacuum_eV": {"about": "An empty level within 1.2 eV of the vacuum is left out.", "r²SCAN+rVV10": {"free_adsorbate": {"highest_filled": -8.42, "lowest_empty": -4.98}}}, "runs_below": "They are those on the slab with its adsorbate, and any that ran out of memory. The references' had like inputs, and are left out with their warnings. The first steps were stopped after six on purpose, which the DFT code can call a failure.", "run_times": ["relaxations with a learned potential, and not DFT (112 atoms): 40 s on one shared H100.", "search for poses with the learned potential PET-MAD-S 1.6.0 and D3 (112 atoms): 1,344 s on 16 vCPUs (AMD EPYC).", "r²SCAN+rVV10 first steps from several poses in the DFT code, 3 runs (112 atoms): 1,108 to 2,423 s each on 8 vCPUs (AMD EPYC, Intel Xeon).", "r²SCAN+rVV10 relaxation, 6 runs (112 atoms): 296 to 1,696 s each on 8 vCPUs (AMD EPYC, Intel Xeon).", "run in the DFT code that needed more memory, 2 runs: 1,282 to 1,496 s each on 8 vCPUs (AMD EPYC, Intel Xeon).", "r²SCAN+rVV10 single point (112 atoms): 920 s on 16 vCPUs (AMD EPYC).", "r²SCAN+rVV10 single point (112 atoms): 1,270 s on 8 vCPUs (AMD EPYC).", "rev-vdW-DF2 relaxation (112 atoms): 446 s on 8 vCPUs (Intel Xeon).", "rev-vdW-DF2 single point (112 atoms): 180 s on 8 vCPUs (AMD EPYC).", "vdW-DF2 relaxation (112 atoms): 774 s on 8 vCPUs (Intel Xeon).", "vdW-DF2 single point (112 atoms): 293 s on 8 vCPUs (Intel Xeon)."]}